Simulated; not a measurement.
{"formula": "RhIrPt2", "space_group": "I-4m2", "property": "optical response and colour of a metal", "method": {"name": "r²SCAN", "program": "dft", "known_error": "In our tests on 21 metals, its reflectance near 633 nm missed the measured one by 4 percentage points in the median, but by 19 to 28 in copper, TiN and AuAl₂, and in an earlier test by 38 in VN."}, "notes": ["The spectrum is that of independent particles, without local fields or spin–orbit coupling. The free electrons' damping isn't calculated, but taken as 0.1 eV. The transitions between bands are smeared by 0.1 eV, and their lifetimes, which would smooth peaks and dips, are left out.", "A reflectance is a flat surface's at normal incidence, and the colour is that of its mirror reflection in daylight. They and ε are means over polarisations. The film is free-standing and has that mean ε, and the sunlight is AM1.5G. The sphere is far smaller than the wavelength, and a value for a range is a mean over photon energy.", "The lowest plasmon is taken as the first energy at which ε₁ rises through zero with an ε₂ under 2, or under 5 if that zero is sharp."], "structure": {"cell": {"a": 3.876, "c": 7.771}, "sites": [["Rh", "2a", 0, 0, 0], ["Ir", "2c", 0, 0.5, 0.25], ["Pt", "2b", 0, 0, 0.5], ["Pt", "2d", 0, 0.5, 0.75]], "relaxed_in": "r²SCAN", "starting_structure": "a calculated one from the Alexandria database"}, "values": {"unscreened_plasma_energy_of_free_electrons_eV": 7.23, "least_unscreened_plasma_energy_over_polarisations_eV": 5.67, "polarisation_of_plasmon_and_onset": "across c", "lowest_plasmon_eV": null, "interband_onset_eV": null, "reflectance_percent": {"450 nm": 76, "550 nm": 79, "633 nm": 79, "650 nm": 80}, "permittivity_at_633_nm": {"ε1": -30, "ε2": 30}, "interband_ε2": {"0.5 eV": 238, "0.75 eV": 151, "1 eV": 73, "1.25 eV": 50, "1.5 eV": 41, "2 eV": 29, "3 eV": 14, "5 eV": 4.0}, "plasmonic_quality_−ε1/ε2_at_633_nm": 0.99, "colour_CIELAB": {"L*": 91, "a*": -1, "b*": 2, "C*": 2}, "sunlight_absorbed_by_an_opaque_piece_percent": 18, "daylight_through_a_10_nm_film_percent": 11, "width_of_hyperbolic_range_eV": 0.0, "absorption_of_a_small_sphere_in_water_um2_per_um3": {"400 to 700 nm": 7.5, "700 to 1350 nm": 1.5}, "mean_interband_ε2_from_800_to_2500_nm": 109}, "ground_state": {"method": "r²SCAN", "program": "dft", "energy_above_hull_meV_per_atom": 42, "magnetic_order": "none"}, "notes_on_the_results": {"notes": ["The free electrons' plasma energy is 7.23 eV (7.9 across c and 5.7 along c). The plasmon is given for light polarised across c, where the crystal conducts best. That polarisation's ε₁ first rises through zero at 7.16 eV, but with an ε₂ of 3.0 that is too damped to count as a plasmon. With such a loss a zero counts only if its width is under a fifth of its energy, and this one's width is 3.69 eV. That polarisation has no plasmon up to 24 eV.", "For light polarised across c, the ε₂ of the transitions between bands is already over 1 at 0.3 eV, the lowest energy that is looked at, so no onset is given.", "The absorption of a small sphere of it in water has no strong, clear peak between 0.5 and 5 eV, but rises to 111 μm² per μm³ by 5 eV. The sphere's plasmon needs ε₁ near −3.5 and a small ε₂.", "From 0.37 eV to 0.57 eV, ε₁ is negative for one polarisation and positive for another. But to count as hyperbolic it has to be larger in size than ε₂ in both, and no such range is 0.05 eV wide. Within that stretch it comes nearest at 0.44 eV, where ε is −281 + 238i across c and 117 + 270i along c."]}, "run_times": {"this_property": ["r²SCAN single point with independent-particle optics (4 atoms, 1,024 k-points, 75 bands, k·p interpolation between the k-points): 96 s on 4 vCPUs (Intel Xeon)."]}}